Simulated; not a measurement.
{"series": "HfO2 with 2n La on cation sites and n anion vacancies, in a cell of 32 formula units, as a (111) film at +2% strain", "what_changes": "the number n", "about": "These values are gathered from the members' own records, and the series may have further members that aren't given here. A pair of members is compared in the methods that have both. The methods disagree on it if two put it in opposite orders, each by more than any stated margin, and it's otherwise too close to tell if one is within that margin. Signs are counted likewise. A percentage is null where the mean size is within the margin. Agreement between methods doesn't show that they're right.", "quantities": [{"quantity": "the monoclinic (P2₁/c) phase's energy over that of the polar phase in the film's named orientation, in meV per formula unit"}, {"quantity": "the best-oriented polar phase's energy over that of the polar phase in the film's named orientation, in meV per formula unit"}, {"quantity": "the polar phase's gap, in eV", "methods_and_checks": ["DFT, from structures that the learned potential PET-MAD proposed. Each semilocal functional has its own relaxations, and any other method is a single point on those of r²SCAN+rVV10. A film is a bulk cell, strained from its own composition's stress-free polar phase. The gap counts a defect's level. The nearest checks against measurements follow. The HSE06 gap, against a film of Hf0.5Zr0.5O2: 6% too high on 1 value (mark 10%). This met our marks."], "agreement": {"margin": 0.03, "all methods": {"on_each_pair's_order": {"agree": 1, "disagree": 0}}, "r²SCAN against r²SCAN+rVV10": {"on_each_pair's_order": {"agree": 1, "disagree": 0}, "mean_difference": 0.04, "mean_absolute_difference_as_percent_of_the_mean_size": 0.9}, "PBEsol against r²SCAN+rVV10": {"on_each_pair's_order": {"agree": 1, "disagree": 0}, "mean_difference": -0.525, "mean_absolute_difference_as_percent_of_the_mean_size": 11.8}, "LDA against r²SCAN+rVV10": {"on_each_pair's_order": {"agree": 1, "disagree": 0}, "mean_difference": -0.555, "mean_absolute_difference_as_percent_of_the_mean_size": 12.4}, "HSE06 against r²SCAN+rVV10": {"on_each_pair's_order": {"agree": 1, "disagree": 0}, "mean_difference": 1.12, "mean_absolute_difference_as_percent_of_the_mean_size": 25.2}}}, {"quantity": "the barrier to uniform reversal by the tetragonal structure, in meV per formula unit"}, {"quantity": "the barrier to uniform reversal across the cation planes, in meV per formula unit"}, {"quantity": "the barrier on the lowest free path found, in meV per formula unit"}, {"quantity": "the polarisation that reverses by the tetragonal structure, in μC/cm²", "methods_and_checks": ["DFT, from structures that the learned potential PET-MAD proposed. Each semilocal functional has its own relaxations, and any other method is a single point on those of r²SCAN+rVV10. A film is a bulk cell, strained from its own composition's stress-free polar phase. The nearest checks against measurements follow, for r²SCAN+rVV10. The polarisation by the tetragonal route, against spontaneous ones inferred from Y-doped HfO2 films: 12% off on 3 values (mark 20%). This met our marks. That polarisation, against √3 times the remanent one of (111) HfO2 films with Ce, Y or Zr: 2.1 times as large on 5 values (mark 20%); the changes are 46% off; 2 of 2 go the right way. This missed our marks. A remanent value counts only the part of a film that is polar and switches."], "agreement": {"margin": 0.3, "all methods": {"on_each_pair's_order": {"agree": 1, "disagree": 0}}, "r²SCAN against r²SCAN+rVV10": {"on_each_pair's_order": {"agree": 1, "disagree": 0}, "mean_difference": -2.5, "mean_absolute_difference_as_percent_of_the_mean_size": 5.5}, "PBEsol against r²SCAN+rVV10": {"on_each_pair's_order": {"agree": 1, "disagree": 0}, "mean_difference": 0.45, "mean_absolute_difference_as_percent_of_the_mean_size": 1.0}, "LDA against r²SCAN+rVV10": {"on_each_pair's_order": {"agree": 1, "disagree": 0}, "mean_difference": 3.25, "mean_absolute_difference_as_percent_of_the_mean_size": 7.1}}}, {"quantity": "the polarisation that reverses across the cation planes, in μC/cm²", "methods_and_checks": ["DFT, from structures that the learned potential PET-MAD proposed. Each semilocal functional has its own relaxations, and any other method is a single point on those of r²SCAN+rVV10. A film is a bulk cell, strained from its own composition's stress-free polar phase. The nearest checks against measurements follow, for r²SCAN+rVV10. The polarisation by the tetragonal route, against spontaneous ones inferred from Y-doped HfO2 films: 12% off on 3 values (mark 20%). This met our marks. That polarisation, against √3 times the remanent one of (111) HfO2 films with Ce, Y or Zr: 2.1 times as large on 5 values (mark 20%); the changes are 46% off; 2 of 2 go the right way. This missed our marks. A remanent value counts only the part of a film that is polar and switches."], "agreement": {"margin": 0.3, "all methods": {"on_each_pair's_order": {"agree": 1, "disagree": 0}}, "r²SCAN against r²SCAN+rVV10": {"on_each_pair's_order": {"agree": 1, "disagree": 0}, "mean_difference": 1.8, "mean_absolute_difference_as_percent_of_the_mean_size": 2.5}, "PBEsol against r²SCAN+rVV10": {"on_each_pair's_order": {"agree": 1, "disagree": 0}, "mean_difference": -0.2, "mean_absolute_difference_as_percent_of_the_mean_size": 0.4}, "LDA against r²SCAN+rVV10": {"on_each_pair's_order": {"agree": 1, "disagree": 0}, "mean_difference": -0.95, "mean_absolute_difference_as_percent_of_the_mean_size": 1.3}}}]}